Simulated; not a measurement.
{"formula": "Ta4Mn3Co", "space_group": "Pmmm", "property": "Bader charges", "method": {"name": "r²SCAN, with Bader's analysis of the density", "program": "our DFT code", "known_error": "In our tests on over 100 crystals, our DFT code's and VASP's mean charges of an element differed by 0.01 e in the median, and by about 0.3 e at most, in perchlorates, where our DFT code's match a calculation with all the electrons."}, "notes": ["Sites are numbered by element in the order of the structure's list, and are given only where an element's atoms differ by 0.05 e or more.", "A Bader charge is not an oxidation state: in a salt it's usually smaller, and in an alloy it also counts how the atoms share the space.", "Our own script averages the atoms' charges, and gives any maximum of the density on a bond between two like atoms of a non-metal or metalloid to those atoms.", "Electrons between the atoms, as in an electride, count as an atom's unless the density has a maximum there.", "The values leave out spin–orbit coupling.", "The remaining notes are on the crystal's structure and ground state.", "r²SCAN puts the magnetic metals Cr, Fe and Co too low in energy beside many of their compounds, so one that has been made can seem unstable, most of all where that element is among its competing phases.", "r²SCAN can give a metal moments that are too large, or that the real one lacks, and can choose the wrong order."], "values": {"mean_charges_e": {"Ta": 0.78, "Mn": -0.75, "Co": -0.85}, "charges_of_unlike_sites_e": {"Ta1": 0.75, "Ta2": 0.82, "Ta3": 0.78}, "mean_basin_volumes_Å3": {"Ta": 14.6, "Mn": 13.9, "Co": 13.9}}, "structure": {"cell": {"a": 3.05, "b": 4.32, "c": 8.626}, "sites": [["Ta", "1a", 0, 0, 0], ["Ta", "1c", 0, 0, 0.5], ["Ta", "2r", 0, 0.5, 0.2479], ["Mn", "1f", 0.5, 0.5, 0], ["Mn", "2s", 0.5, 0, 0.2505], ["Co", "1h", 0.5, 0.5, 0.5]], "relaxed_in": "r²SCAN", "starting_structure": "a calculated one from the Alexandria database"}, "ground_state": {"method": "r²SCAN", "program": "our DFT code", "energy_above_hull_meV_per_atom": 19, "magnetic_order": "ferromagnetic"}, "run_times": {"this_property": ["Our DFT code, r²SCAN single point with Bader charges (8 atoms, 768 k-points, spin-polarised): 43 s on 16 vCPUs (AMD EPYC)."]}}